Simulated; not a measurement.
{"formula": "LaPdCu", "space_group": "P-6m2", "property": "surface energy and work function", "of": {"face": "(0 0 0 1)", "terminations": ["La, with PdCu at 1.94 Å beneath it as cut", "PdCu, with La at 1.94 Å beneath it as cut"]}, "method": {"name": "r²SCAN on a slab", "program": "dft", "known_error": "In our r²SCAN tests, work functions were 0.2 eV too low on average and up to 0.7 (37 faces of 16 crystals), and five elements' mean surface energies within 21% of measurement; compounds' are untested."}, "notes": ["The surface stress is rough: in our test on one face of a metal, it went from 0.8 to 1.9 N/m with the mesh and the thickness.", "The cut breaks 18.0 La–Cu (3.19 Å), 18.0 La–Pd (3.19 Å) and 6.0 La–La (3.89 Å) bonds per nm², for the two new faces together.", "The slab's two sides differ, so its energy and stress are their means, and any pair of numbers is in the order of the terminations.", "The slab is bare and stoichiometric. A learned potential (PET-OMat) chose its cut and starting positions, from which r²SCAN relaxed it, with its middle held. A reconstruction may have been missed, and no other thickness was tried."], "caution": "The crystal's structure or ground state is in some doubt; see the notes after the results.", "values": {"mean_surface_energy_J_per_m2": 1.22, "work_function_eV": [2.65, 4.75], "mean_tensile_surface_stress_averaged_over_directions_N_per_m": 0.7, "outer_atoms_move_out_from_slab_middle_A": [{"La": -0.18}, {"Pd": -0.16, "Cu": 0.0}]}, "structure": {"cell": {"a": 4.389, "c": 3.887}, "sites": [["La", "1a", 0, 0, 0], ["Pd", "1d", "1/3", "2/3", 0.5], ["Cu", "1f", "2/3", "1/3", 0.5]], "relaxed_in": "r²SCAN", "starting_structure": "a calculated one from the Alexandria database", "slab": {"atoms": 12, "thickness_A": 15.5, "surface_cell": {"a": 4.39, "b": 4.39, "gamma": 120.0}}}, "ground_state": {"method": "r²SCAN", "program": "dft", "energy_above_hull_meV_per_atom": 23, "magnetic_order": "none"}, "notes_on_the_results": {"notes": ["Another cut of this face gives 1.3 J/m².", "The remaining notes are on the crystal's structure and ground state.", "Learned potentials relaxed some other structures of this formula and put them higher, and DFT didn't calculate them, so one may still be lower."]}, "run_times": {"this_property": ["The learned potential PET-OMat, first guess at the structure, which DFT may not use (3 atoms): 9 s on 4 vCPUs (AMD EPYC).", "The learned potential PET-OMat, screening and relaxations of candidate slabs, 3 runs (at most 112 atoms): from 18 s (1 face) to 3.3 min (12 faces) on 16 vCPUs, summing to 4.0 min.", "r²SCAN relaxation in a fixed cell, 5 runs (cell with vacuum): from 15 s (12 atoms, 81 k-points, 4 steps) to 3.1 min (24 atoms, 45 k-points, 4 steps) on 16 vCPUs, summing to 5.7 min.", "r²SCAN single point, 5 runs: from 17 s (6 atoms, 1,768 k-points) to 2.0 min (24 atoms, 104 k-points, cell with vacuum) on 16 vCPUs, summing to 5.1 min.", "r²SCAN single point, 5 runs: from 13 s (3 atoms, 2,873 k-points) to 3.3 min (3 atoms, 4,056 k-points) on 4 vCPUs (Intel Xeon), summing to 8.1 min.", "Together these used 4.5 vCPU-hours.", "These runs were for 5 cuts of its faces together."]}}